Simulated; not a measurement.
{"formula": "Nd3CuSiS7", "space_group": "P6_3", "property": "lattice thermal conductivity", "of": {"temperature_K": 300}, "method": {"name": "the phonons' Boltzmann equation with three-phonon, four-phonon and isotope scattering, and wave-like tunnelling between branches, on forces from r²SCAN", "program": "Our DFT code, phono3py 4.13 and FourPhonon 1.3, with our own scripts for the force constants", "known_error": "In our test of r²SCAN near 300 K on 44 crystals that are bonded in three dimensions, it lay typically 13% above single crystals' measured values and 50% above polycrystals', and one in ten was off by a factor of 2."}, "notes": ["The crystal is taken as perfectly ordered, and any mixing of its elements on one kind of site, as in a solid solution, would usually lower the conductivity, and greatly if their masses differ widely.", "The conductivity is a mean over directions, for the perfect lattice as it is at 0 K, whether or not that survives to this temperature.", "The force constants were fitted to the forces in 58 randomly displaced supercells, with Born charges found by perturbation theory in our DFT code with r²SCAN.", "The strongest bonds set the cubic forces' share, which says little of a loosely held atom.", "The carriers' medians are weighted by the heat that each mode carries, and that of the free path needn't be the product of the other two. These medians follow whichever modes still carry the heat, so more scattering can raise them.", "Branches are counted from the lowest at each wavevector.", "The phonons' mesh has 275 wavevectors, and a listed mode's share of the heat is that of all its equivalent wavevectors together. The modes nearest Γ also stand for the longer waves that the mesh misses, so their shares, and those of the lowest frequencies, depend on the mesh.", "Tunnelling between branches is in the conductivity, and is left out of the shares of the heat and of the medians.", "The 4f levels of Nd, which scatter phonons and hold heat in a real crystal, are left out.", "An element's sites are numbered in the order in which the structure lists them.", "Wavevectors q are in the reciprocal axes of the conventional cell.", "Our tests of these vibrations against measurement had no crystal with a partly filled 4f shell in the core.", "The remaining notes are on the crystal's structure and ground state.", "Nd is calculated as trivalent, with its 4f electrons held in the core, so their moment and levels are left out. Its PAW file is pslibrary's, regenerated with an added f projector that was set by agreement with VASP.", "r²SCAN puts Cu's and Ag's filled d levels too high, so such a compound's gap is typically 0.6 to 1.1 eV too narrow, and can close."], "structure": {"cell": {"a": 10.19, "c": 5.782}, "sites": [["Nd", "6c", 0.1246, 0.357, 0], ["Cu", "2a", 0, 0, 0.4748], ["Si", "2b", "1/3", "2/3", 0.5871], ["S", "2b", "1/3", "2/3", 0.2238], ["S", "6c", 0.087, 0.2506, 0.4844], ["S", "6c", 0.113, 0.5881, 0.7292]], "relaxed_in": "r²SCAN", "starting_structure": "a calculated one from the Materials Project"}, "values": {"conductivity_W_per_m_K": 2.7, "conductivity_by_axis_W_per_m_K": {"a": 2.4, "b": 2.4, "c": 3.3}, "isotopically_pure_conductivity_W_per_m_K": 2.7, "conductivity_in_100_nm_grains_W_per_m_K": 1.7, "conductivity_by_axis_within_one_100_nm_grain_W_per_m_K": {"a": 1.4, "b": 1.4, "c": 2.2}, "frequency_below_which_heat_is_carried_in_100_nm_grains_cm-1": {"50%": 47, "90%": 122}, "percent_of_heat_by_the_lowest_three_branches_in_100_nm_grains": 69, "lattice_thermal_diffusivity_mm2_per_s": 1.6, "isochoric_heat_capacity_MJ_per_m3_K": 1.71, "heat_carriers": {"median_free_path_nm": 45, "median_speed_km_per_s": 2.6, "median_lifetime_ps": 18, "percent_of_heat_capacity_that_carries_half_the_heat": 0.47}, "frequency_below_which_heat_is_carried_cm-1": {"50%": 42, "90%": 98}, "percent_of_heat_by_frequency_cm-1": {"0 to 20": 4, "20 to 40": 44, "40 to 60": 28, "60 to 80": 11, "80 to 100": 3, "100 to 120": 3, "120 to 140": 2, "over 140": 5}, "percent_of_heat_by_branch": {"1": 26, "2": 29, "3": 24, "4": 3, "5": 2, "6": 2, "7 to 72": 13}, "modes_that_carry_the_most_heat": [{"branch": 3, "at": "q = (1/5, 0, 1/11)", "equivalent_wavevectors": 12, "frequency_cm-1": 45, "speed_km_per_s": 4.5, "lifetime_ps": 19, "percent_of_heat": 8.2}, {"branch": 3, "at": "q = (1/5, 0, 0)", "equivalent_wavevectors": 6, "frequency_cm-1": 38, "speed_km_per_s": 4.6, "lifetime_ps": 24, "percent_of_heat": 7.2}, {"branch": 2, "at": "q = (1/5, 0, 1/11)", "equivalent_wavevectors": 12, "frequency_cm-1": 26, "speed_km_per_s": 2.7, "lifetime_ps": 40, "percent_of_heat": 6.4}, {"branch": 2, "at": "q = (1/5, 0, 0)", "equivalent_wavevectors": 6, "frequency_cm-1": 22, "speed_km_per_s": 2.7, "lifetime_ps": 55, "percent_of_heat": 5.7}, {"branch": 1, "at": "q = (1/5, 0, 0)", "equivalent_wavevectors": 6, "frequency_cm-1": 21, "speed_km_per_s": 2.7, "lifetime_ps": 52, "percent_of_heat": 5.4}, {"branch": 1, "at": "q = (1/5, 0, 1/11)", "equivalent_wavevectors": 12, "frequency_cm-1": 25, "speed_km_per_s": 2.6, "lifetime_ps": 33, "percent_of_heat": 5.0}, {"branch": 3, "at": "q = (0, 0, 1/11)", "equivalent_wavevectors": 2, "frequency_cm-1": 25, "speed_km_per_s": 4.7, "lifetime_ps": 52, "percent_of_heat": 3.6}, {"branch": 2, "at": "q = (0, 0, 1/11)", "equivalent_wavevectors": 2, "frequency_cm-1": 16, "speed_km_per_s": 2.7, "lifetime_ps": 96, "percent_of_heat": 2.2}], "heat_capacity_weighted_anharmonic_linewidth_percent_of_frequency": 1.4, "cubic_forces_at_classical_thermal_displacements_percent_of_harmonic": 17, "four_phonon_percent_of_heat_carrying_phonons_scattering": 4, "tunnelling_percent_of_conductivity": 6}, "ground_state": {"method": "r²SCAN", "program": "our DFT code", "energy_above_hull_meV_per_atom": 0, "magnetic_order_without_4f_moments": "none"}, "notes_on_the_results": {"notes": ["The conductivity would be 5% higher without four-phonon scattering, and unchanged in the relaxation-time approximation.", "Our own correction for the longest sound waves, which phono3py's mesh samples poorly, gives 17% of the conductivity.", "The grains' walls are taken to scatter every phonon. The conductivity in grains includes 0.16 W/(m K) of tunnelling, which was calculated again with the walls' scattering added to the modes' widths. The values by axis within one grain include tunnelling.", "Tunnelling isn't calculated again for the mean values without four-phonon scattering and with one isotope of each element, but is held at 0.16 W/(m K).", "By the fitted force constants, the lowest optical mode at Γ is 54 cm⁻¹, moving the atoms mostly perpendicular to c, with 81% of its kinetic energy on Nd and 14% on S (11% on S2); and the lowest mode of the waves that double the cell, at M, is 44 cm⁻¹, moving the atoms mostly perpendicular to c, with 66% of its kinetic energy on Nd, 23% on S (13% on S2) and 10% on Cu. A mode can be low because its atoms are heavy, so these shares needn't show which atom is held most loosely.", "A separate calculation of its harmonic spectrum, by frozen waves, found no imaginary mode at its own wavevectors."]}, "run_times": {"this_property": ["Drawing of randomly displaced supercells: 2 s on 4 vCPUs (AMD EPYC).", "Our DFT code, r²SCAN single point, 62 runs: from 12 s (72 atoms, 3 k-points) to 80 s (120 atoms, 9 k-points) on 16 vCPUs (AMD EPYC), summing to 34 min.", "Our DFT code, r²SCAN DFPT permittivity and Born charges with their ground state (24 atoms, 45 k-points, 288-point k-mesh for the field's response in a reduced basis): 9.7 min on 16 vCPUs (AMD EPYC).", "phono3py and FourPhonon, phonon Boltzmann transport with three-phonon scattering and randomly sampled four-phonon processes, after a fit of force constants to given forces (24 atoms, 275 three-phonon q-points): 4.0 min on 16 vCPUs (AMD EPYC).", "Together these used 13 vCPU-hours."]}}